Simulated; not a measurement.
{"formula": "YInTe2", "space_group": "C2/m", "property": "refractive index and optical absorption", "method": {"name": "r²SCAN+rVV10 by independent particles, moved to HSE06's gap, without excitons, local fields, phonons or spin–orbit coupling", "program": "dft", "known_error": "In our tests on 54 crystals with direct gaps over 1.2 eV, it missed the refractive index measured below the gap by 3% on average, while Abbe numbers were about a quarter too high, and absorption near the edge was often only half the measured."}, "notes": ["If p, d or f levels of Te form a band edge, spin–orbit coupling mixes them, which can brighten a weak or forbidden transition, though not one that parity forbids, and can shrink the spread between polarisations.", "The onsets share the error of HSE06's gap. In our tests on 150 semiconductors to which it gave 1 to 4 eV, HSE06 missed the measured gap by 0.3 eV on average, and was up to about 1 eV too narrow in ionic ones.", "Coordinates of k are in the reciprocal axes of the conventional cell.", "The remaining notes are on the crystal's structure and ground state.", "Without spin–orbit coupling, a narrow gap in r²SCAN+rVV10 of a compound of Sb, Te, Hg or Tl can be too wide as well as too narrow.", "With spin–orbit coupling a gap in r²SCAN+rVV10 is usually too narrow, so it needn't be nearer the real one than the gap without."], "caution": "Some of these results are doubtful; see the notes after them.", "values": {"refractive_index_at_long_wavelengths": 3.2, "electronic_permittivity": 10.2, "refractive_index_at_589_nm": 4.04, "refractive_index_at_589_nm_by_polarisation": {"along b": 3.56, "perpendicular to the bc plane": 4.05, "along c": 4.49}, "birefringence_at_long_wavelengths": 0.382, "birefringence_at_589_nm": 0.933, "abbe_number": null, "onset_of_direct_absorption_at_1_per_μm_eV": 1.74, "onset_above_band_gap_eV": 0.68, "onset_of_direct_absorption_at_10_per_μm_eV": 2.13, "direct_absorption_at_589_nm_per_μm": 9.4, "efficiency_of_an_ideal_solar_cell_0.5_μm_thick_by_direct_absorption_percent": 20.1}, "structure": {"cell": {"a": 16.956, "b": 4.356, "c": 7.592, "beta": 100.57}, "sites": [["Y", "4i", 0.2483, 0, 0.2505], ["In", "4i", 0.4803, 0, 0.6982], ["Te", "4i", 0.143, 0, 0.5398], ["Te", "4i", 0.3559, 0, 0.9612]], "relaxed_in": "r²SCAN+rVV10", "starting_structure": "a calculated one from the Alexandria database"}, "ground_state": {"method": "r²SCAN+rVV10", "program": "dft", "energy_above_hull_meV_per_atom": 50, "magnetic_order": "none"}, "notes_on_the_results": {"notes": ["Every transition is moved up by 0.26 eV, which makes the least direct gap 1.05 eV, as in HSE06. That is also its band gap.", "The transition across r²SCAN+rVV10's least direct gap, at the zone-boundary point k = (1, 0, 0), is forbidden or nearly so: its Kane energy 2|p|²/m is under 0.01 eV. The first transition at that point whose mean Kane energy is 1 eV or more lies 0.75 eV higher.", "Direct absorption that is under 1 per μm, but can still matter in a thick piece, begins at the least direct gap of 1.05 eV.", "Some polarisation reaches 1 per μm at 1.40 eV, and at 2.03 eV all of them do, a spread of 0.63 eV. The first polarisation lies at 35° from c and the last along b, 90° apart.", "Up to 8 eV, the mean ε₂, smoothed by 0.1 eV, has peaks of 20 at 3.1 eV and 16 at 4.0 eV.", "Light of 589 nm lies above the direct gap, so the index there is the real part of a complex one, which we haven't tested and which can change fast with the wavelength. The mean index rises by 0.5431 from 656 to 486 nm, for an Abbe number of 5.6, which doesn't count, since the crystal absorbs at or near those wavelengths.", "Sunlight (AM1.5G) offers 45.4 mA/cm² above the band gap of 1.05 eV, of which a film 500 nm thick on a mirror, with no reflection at its front, absorbs 29.0. With only the radiative loss of a perfect absorber with that gap, a film's efficiency would be 20.1%.", "Spin–orbit coupling, which is left out, narrows the least direct gap by 0.12 eV, and may move the onsets by as much.", "The remaining notes are on the crystal's structure and ground state.", "Another structure of this formula, one built by analogy with a form of TlYTe₂, in space group R-3m, lies 31 meV per atom below the crystal."]}, "run_times": {"this_property": ["HSE06 single point with band energies (8 atoms, 72 k-points, bands at 2 k-points): 23 s on 16 vCPUs (AMD EPYC).", "r²SCAN+rVV10 single point with independent-particle optics (8 atoms, 135 k-points, 114 bands, k·p interpolation between the k-points): 87 s on 4 vCPUs (AMD EPYC).", "r²SCAN+rVV10 single point with independent-particle optics (8 atoms, 135 k-points, 1 k-point for the optics, 24 empty bands): 29 s on 4 vCPUs (AMD EPYC).", "Together these used 14 vCPU-minutes."]}}